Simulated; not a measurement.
{"formula": "La2AgIrO6", "space_group": "R-3", "property": "magnetic ordering temperature, exchange couplings and magnons", "method": {"name": "r²SCAN fit to collinear orders' energies, with a classical Monte Carlo", "program": "Our DFT code and UppASD 6.0.2", "known_error": "On insulators in our tests, it came within a quarter of the measured ordering temperature for 8 of 17, and was mostly too high."}, "notes": ["The couplings are from the energies of collinear orders, with the relaxed crystal held. 12 runs were made, in cells of up to 40 atoms. The k-meshes have 36 to 81 points.", "The magnons are from linear spin-wave theory without anisotropy.", "The Curie–Weiss temperature is much rougher than an ordering temperature, and can have the wrong sign where couplings compete.", "A coupling's neighbours are the number of such pairs that an atom of its first site has, on average.", "With the same couplings, quantum spins S would have mean-field and Curie–Weiss temperatures (S + 1)/S times as large as these classical ones.", "The values leave out spin–orbit coupling.", "The remaining notes are on the crystal's structure and ground state.", "The ground state's two gaps alone don't show whether spin–orbit coupling has inverted the bands.", "With spin–orbit coupling a gap in r²SCAN is usually too narrow, unless the bands are inverted, so it needn't be nearer the real one than the gap without.", "The magnetic orders were compared without spin–orbit coupling, which is strong on Ir, and can change which is lowest.", "r²SCAN can choose the wrong magnetic order, or give one to a crystal that really has none."], "caution": "Some of these results are doubtful; see the notes after them.", "structure": {"cell": {"a": 6.017, "c": 13.226}, "sites": [["Ag", "3a", 0, 0, 0], ["La", "6c", 0, 0, 0.2594], ["Ir", "3b", 0, 0, 0.5], ["O", "18f", 0.0348, 0.288, 0.5832]], "relaxed_in": "r²SCAN", "starting_structure": "a calculated one from the Alexandria database"}, "values": {"neel_temperature_K": 16, "mean_field_temperature_K": 27, "curie_weiss_temperature_K": -37, "model_keeps_the_order": true, "magnon_bandwidth_meV": 11, "fastest_magnon_speed_km_per_s": 6.7, "slowest_magnon_speed_km_per_s": 2.6, "mean_spins_with_what_they_induce_μB": {"Ir": 2.0}, "chief_couplings": [{"pair": "Ir–Ir", "distance_Å": 5.61, "neighbours": 6, "spins": "33% opposed", "J_meV": 0.4}, {"pair": "Ir–Ir", "distance_Å": 6.02, "neighbours": 6, "spins": "67% opposed", "J_meV": -1.49}, {"pair": "Ir–Ir", "distance_Å": 8.23, "neighbours": 6, "spins": "opposed", "J_meV": -0.52}]}, "ground_state": {"method": "r²SCAN", "program": "our DFT code", "energy_above_hull_meV_per_atom": 62, "magnetic_order": "antiferromagnetic"}, "repeats": [{"of": "a fit to the energies of spin orders", "report": ["Exchange couplings from the energies of collinear orders, by VASP with r²SCAN, with the relaxed crystal held. 12 runs were made, in cells of up to 40 atoms. The k-meshes have 16 to 32 points.", "They are fitted to E = −Σ J e·e over pairs of unit vectors, so a positive J favours parallel spins. There are 3 couplings, out to 8.2 Å, which take in those of longer bonds. Of those, 1 is too small to tell from none, and taken as none. The fit misses the energies by 0.99 meV per spin, over a range of 11. The spins are Ir 2.0 μB, by the orders' net moments.", "The chief couplings in meV, each with the first atom's number of such neighbours and how their spins lie: Ir–Ir −1.46 (6 at 6.02 Å, 67% opposed), −0.75 (6 at 8.23 Å, opposed).", "All of one atom's couplings add up to: Ir +7.43 meV. In such a sum each counts as positive where it favours this order. In the model, parallel spins lie 10 meV per spin above this order, with the structure held. A ground state's lead needn't agree, since there parallel spins relax a structure of their own.", "In the model this order is stable against every small turn, so no spiral, canting or other order lies lower.", "In a classical Monte Carlo (UppASD) it orders at 18 K, against 29 K in mean field. The Curie–Weiss temperature is −51 K for these classical spins, and would be (S + 1)/S times that for quantum spins S with the same magnons.", "Magnons, by UppASD's linear spin-wave theory without anisotropy: their band is 10 meV wide, and long waves travel at 8.0 km/s in the fastest direction and 3.7 in the slowest.", "That fit is too poor for any of this to count as a value. Such a misfit comes from couplings of more than two spins, from orbitals that are filled differently in different orders, or from longer couplings than could be fitted.", "VASP's fit, in which it orders at 18 K, misses its own energies by over 6% of their range."], "run_times": {"this_calculation": ["UppASD, classical Heisenberg Monte Carlo temperature scan with the model's ground state and spin waves (2 spins and 12 couplings per cell, supercells of some thousands of spins): 14 s on 16 vCPUs (Intel Xeon)."]}}], "notes_on_the_results": {"notes": ["They are fitted to E = −Σ J e·e over pairs of unit vectors, so a positive J favours parallel spins. There are 3 couplings, out to 8.2 Å, which take in those of longer bonds. The fit misses the energies by 0.30 meV per spin, where those energies span 8.5 meV per spin. So large a misfit could hide weak couplings that matter, so the results are rough.", "All of one atom's couplings add up to: Ir +6.91 meV. In such a sum each counts as positive where it favours this order. In the model, parallel spins lie 8.3 meV per spin above this order, with the structure held.", "In the model this order is stable against every small turn, so no spiral, canting or other order lies lower.", "Couplings that oppose this order cancel 35% of those that favour it. The Monte Carlo's figure is sensitive to errors in that share.", "The remaining notes are on the crystal's structure and ground state.", "Without a U, the gap in r²SCAN of a compound with moments on an open d shell can be several times too narrow."]}, "run_times": {"this_property": ["Our DFT code, r²SCAN single point, 12 runs (spin-polarised): from 8 s (20 atoms, 81 k-points) to 38 s (40 atoms, 40 k-points) on 16 vCPUs (AMD EPYC), summing to 4.2 min.", "UppASD, classical Heisenberg Monte Carlo temperature scan with the model's ground state and spin waves (2 spins and 18 couplings per cell, supercells of some thousands of spins): 16 s on 16 vCPUs (Intel Xeon).", "Together these used 71 vCPU-minutes."]}}